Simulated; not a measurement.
{"step": "CO* → C* + O*", "face": "NiSi(010)", "about": "Part of a network of reactions for the thermal atomic layer deposition of NiSi on itself. The slab was cut from the crystal at rev-vdW-DF2's lattice (a = 5.156, b = 3.364, c = 5.600 Å), and is 6.7 Å thick, with its lowest 40% of atoms held and Ni and Si outermost. In rev-vdW-DF2 its surface energy is 16% above that of the lowest face that was tried, (111), at chemical potentials midway between those of the film's equilibria with its two neighbouring solids. In rev-vdW-DF2's tests of this slab with Cl, CO and an adatom, a finer k-mesh than the energies' moved an energy of adsorption by up to 0.01 eV (0.9%), a wider cell (where the site was the same) by 0.05 eV (3.9%), and more held layers by 0.03 eV (2.3%), where the percentages are of those energies' mean size. Large adsorbates in the wide cell also shift the top atoms sideways, by up to 0.5 Å, which those tests don't cover. ", "method": "Plane-wave PAW DFT in our DFT code. rev-vdW-DF2 made the structures and vibrations, from starts that learned potentials proposed, and r²SCAN+rVV10, optB88-vdW and RPBE are single points on those structures. optB88-vdW is close kin to rev-vdW-DF2, so their agreement shows little, and RPBE has no dispersion, so it binds large fragments too weakly. A star marks what is adsorbed. Each fragment is alone in its cell on a clean face, where a film that grows is crowded and rough. Energies are electronic, with no zero-point energy unless they say so. The slab is Ni40Si40, with its lowest 32 atoms held, in a cell of 1.16 nm² by 22.5 Å, with a dipole correction. Its k-mesh is 2×2 shifted for structures and 3×3 shifted for energies, which are extrapolated from a Gaussian smearing of 0.2 eV. Each energy had a search for lower electronic states. rev-vdW-DF2's also tested for a magnet, and the other methods have spin only where it found one. Wavenumbers are with the slab held still, so by the reduced mass the stretch of a bond to one of its atoms is too low, by up to about half where that atom is much the lighter. Reactants and products are each at their lowest found, and apart, from runs that aren't among those timed here. Free molecules and solids were relaxed in rev-vdW-DF2 too, in cells and meshes of their own, and each method has one cutoff for them and the slab. Atoms count as bonded within 1.22 times the sum of their covalent radii plus 0.1 Å, and hollows of different stacking aren't told apart.", "search": "The learned potential PET-MAD began 18 scans and 40 guesses with the bonds half made, and refined the lowest, which it also tried at 24 other places. Another learned potential climbed from 32 copies of the lowest tops. DFT tried 2 of the lowest paths, and a lower one may exist. Moves between sites and conformers are taken to be faster than the step. One calculator jumped between all these structures, which is the likely cause of any warning on its trajectory's energy.", "known_errors": ["Against 15 barriers of small molecules on Ru, Rh, Ir and NiAl, derived from measurements (three are those of functionals that match molecular beams, one of them RPBE), the mean absolute error was 0.41 eV (46% of the mean size) in rev-vdW-DF2, 0.50 (55%) in r²SCAN+rVV10, 0.35 (39%) in optB88-vdW and 0.16 (18%) in RPBE. On average rev-vdW-DF2 put the 7 from the gas 0.56 eV (77%) too low, the 5 splittings on the surface 0.29 eV (31%) too low and the 3 recombinations 0.28 eV (22%) too high. In rev-vdW-DF2, 29 differences between them of over 0.2 eV (0.87 on average) were 58% off, and 86% had the right sign. So rev-vdW-DF2 missed our pass mark (0.2 eV and 25%, with differences under 50% off and 85% right in sign). RPBE met it. Trends between faces are barely tested. No measured case had a halogen, a precursor or a large ligand, or was on Mo or a silicide.", "A random 162 steps were searched again on PET-MAD alone, about three times as hard and from another seed. In rev-vdW-DF2 its top was over 0.1 eV lower (about 14% of a typical barrier) in 24, and that much higher in 11. Only 10 of the lower ones were converged saddles that lead to the products, and those were at most 0.5 eV lower.", "As a test of the program alone, VASP made r²SCAN+rVV10 single points on the same structures for 1099 steps of smaller fragments without spin. Its barriers differed from our DFT code's by a mean 0.004 eV (0.6% of their mean size), and by at most 0.03."], "outcome": "The top is a saddle that was converged on DFT's forces, with a negative curvature along its mode. DFT relaxations from its two sides gave the structures before and after it. Those could stop at 0.05 eV/Å, so either may be a shelf and no true minimum.", "top_above_the_reactants_eV": {"rev-vdW-DF2": 1.16, "r²SCAN+rVV10": 1.08, "optB88-vdW": 1.17, "RPBE": 1.45, "range": "0.37 eV, 30% of their mean size (0.09 eV without RPBE)"}, "top_above_the_free_molecule_eV": {"rev-vdW-DF2": -0.07, "r²SCAN+rVV10": -0.27, "optB88-vdW": -0.03, "RPBE": 0.59, "range": "0.86 eV, 358% of their mean size (0.24 eV without RPBE)", "signs": "differ, but only by RPBE's"}, "reaction_energy_eV": {"rev-vdW-DF2": -0.96, "r²SCAN+rVV10": -1.22, "optB88-vdW": -1.0, "RPBE": -0.62, "range": "0.60 eV, 63% of their mean size (0.26 eV without RPBE)", "signs": "agree"}, "rates": {"about": "By transition-state theory, at kT/h over the highest in free energy of the top and the two sides, with no tunnelling, diffusion or count of equivalent paths. Where two fragments meet, a constant is per site, and is to be multiplied by both coverages. The adsorbate's atoms vibrate harmonically on a rigid slab, with imaginary modes and those under 50 cm⁻¹ raised to that, which understates the entropy of what is loosely bound.", "°C": [200, 300, 400], "forward": {"rev-vdW-DF2_zero_point_change_to_the_top_eV": -0.06, "rev-vdW-DF2_prefactor_over_the_top_at_300_°C_per_s": "5.9e+11", "log10_rate_constant_per_s": {"rev-vdW-DF2": [0.0, 2.0, 3.5], "r²SCAN+rVV10": [0.9, 2.8, 4.2], "optB88-vdW": [-0.1, 2.0, 3.4], "RPBE": [-3.1, -0.5, 1.3], "range": [4.0, 3.3, 2.9], "range_without_RPBE": [1.0, 0.8, 0.8]}}, "backward": {"rev-vdW-DF2_zero_point_change_to_the_top_eV": -0.04, "rev-vdW-DF2_prefactor_over_the_top_at_300_°C_per_s": "1.3e+13", "log10_rate_constant_per_s": {"rev-vdW-DF2": [-9.1, -5.2, -2.5], "r²SCAN+rVV10": [-11.0, -6.8, -3.8], "optB88-vdW": [-9.7, -5.7, -2.8], "RPBE": [-8.6, -4.8, -2.1], "range": [2.4, 2.0, 1.7], "range_without_RPBE": [1.9, 1.6, 1.3]}}, "from_the_gas": {"about": "Of an ideal gas that is trapped at every collision, and then either leaves or takes this step, on 15 sites a nm².", "collisions_per_site_and_s_at_10_Pa": [15000.0, 14000.0, 13000.0], "log10_chance_per_collision": {"rev-vdW-DF2": [-3.1, -3.2, -3.2], "r²SCAN+rVV10": [-1.1, -1.5, -1.7], "optB88-vdW": [-3.6, -3.6, -3.5], "RPBE": [-10.2, -9.0, -8.2], "range": [9.1, 7.5, 6.5], "range_without_RPBE": [2.5, 2.1, 1.8]}}}, "in_rev-vdW-DF2": {"apart": {"CO*": "C to 1 Ni", "C*": "C to 2 Ni and 2 Si", "O*": "O to 2 Si"}, "along_the_path": {"before": {"eV_against_the_top_on_the_structures_mesh": -0.83, "parting_C1–O2_Å": 1.38, "bonded": "C to 1 Ni and 2 Si; O to 1 Si"}, "top": {"eV_against_the_top_on_the_structures_mesh": 0.0, "parting_C1–O2_Å": 2.09, "bonded": "C to 2 Ni and 2 Si; O to 1 Si"}, "after": {"eV_against_the_top_on_the_structures_mesh": -2.14, "parting_C1–O2_Å": 3.12, "bonded": "C to 2 Ni and 2 Si; O to 2 Si"}}, "at_the_top": {"bonds_to_the_slab_Å": {"C1–Si(s)": [1.83, 2.05], "C1–Ni(s)": [1.86, 2.14], "O2–Si(s)": [1.62]}, "bader_charge_e": -2.48, "bader_charges_e": {"C1": -1.27, "O2": -1.21}, "work_function_eV": {"clean": 5.01, "with_it": 5.29}, "d_band_centre_of_the_bonded_atoms_when_clean_eV": -2.02, "largest_move_of_a_slab_atom_Å": 0.21, "wavenumbers_cm-1": "279i 173 290 336 720 779", "structure_Å": "C1 0.00 0.00 0.46; O2 0.79 -1.77 1.25; Ni(s) 0.27 -0.23 -1.64; Si(s) 1.61 0.81 0.10; Si(s) -0.35 -1.99 0.13; Ni(s) -1.80 -0.11 -0.01"}}, "notes": ["No barrier was sought between the gas and its adsorbed state."], "run_times": ["a search for a fragment's poses with the learned potential PET-MAD (82 atoms): 178 s on 16 vCPUs (AMD EPYC).", "a search for a step's saddles with the learned potential PET-MAD (82 atoms): 975 s on 16 vCPUs (Intel Xeon).", "rev-vdW-DF2 search for a saddle and its ends in our DFT code, with the learned potential PET-MAD choosing the steps, 2 runs (82 atoms): 474 to 953 s each on 16 vCPUs (AMD EPYC, Intel Xeon).", "rev-vdW-DF2 relaxation of a slab in our DFT code (80 atoms): 40 s on 16 vCPUs (Intel Xeon).", "rev-vdW-DF2 single point on a slab in our DFT code, with a search for lower electronic states, 3 runs (80 to 82 atoms): 25 to 658 s each on 16 vCPUs (AMD EPYC, Intel Xeon).", "r²SCAN+rVV10 single point on a slab in our DFT code, with a search for lower electronic states, 2 runs (80 to 82 atoms): 167 to 243 s each on 16 vCPUs (AMD EPYC, Intel Xeon).", "optB88-vdW single point on a slab in our DFT code, with a search for lower electronic states, 2 runs (80 to 82 atoms): 48 to 79 s each on 16 vCPUs (Intel Xeon).", "RPBE single point on a slab in our DFT code, with a search for lower electronic states, 2 runs (80 to 82 atoms): 28 to 30 s each on 16 vCPUs (AMD EPYC, Intel Xeon).", "searches for saddles and their ends with a learned potential, and not DFT (82 atoms): 25 s on one shared H100.", "rev-vdW-DF2 force constants of an adsorbate by finite differences in our DFT code (82 atoms): 207 s on 16 vCPUs (AMD EPYC)."]}